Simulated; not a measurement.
{"reaction": "MoF2(OH)3 → MoF2(OH)2 + OH", "what": "Loss of OH from difluorotrihydroxomolybdenum as a radical, in the gas", "ligands": {"OH": "hydroxo"}, "about": "Each species is calculated as one uncharged molecule in vacuum, in its lowest form found, whatever its form in a real solid, liquid or vapour. Molecules are chosen to fill series, and some have never been made.", "series": ["Loss of OH from Mo(OH)ₙF₅₋ₙ as a radical, in the gas"], "method": {"program": "The DFT code, in Gaussian basis sets, with all electrons and scalar relativity (X2C).", "structures": "Shapes, conformers and spins were searched with the learned potential OrbMol-v2. The lowest few of each spin were then relaxed in PBE0-D3(BJ), which also gave the harmonic vibrations. That used x2c-TZVPPall on C and H, and the energies' basis on other atoms.", "energies": "Single points on those structures, each with a search for lower electronic states, in x2c-TZVPPall (quadruple zeta from K on) with added diffuse functions, and with no counterpoise correction. Open shells are unrestricted, and so is a singlet where that lowers it. Each species has the spin that is lowest in ωB97M-V, which is the main method. ωB97M(2) is a double hybrid. Its second-order term can fail badly for a partly filled d shell, above all in the first row.", "CCSD(T)": "On restricted Hartree–Fock orbitals, in x2c-TZVPPall, plus MP2's change on going to x2c-QZVPPall with added diffuse functions. Hf to Hg instead have cc-pwCVTZ-PP and cc-pwCVQZ-PP, with core potentials. The valence is correlated, with any shells just under it, and the rest is frozen. It isn't extrapolated to a complete basis.", "thermal_terms": "An ideal gas at 1 bar, of rigid rotors with PBE0-D3(BJ)'s unscaled harmonic vibrations. The entropy of modes under about 100 cm⁻¹ is damped by Grimme's formula. Only one conformer counts, so entropies and free energies of floppy molecules are rough. All the methods share these terms, and the spin–orbit shift.", "charges_and_bond_orders": "Intrinsic charges and spin populations come from the DFT code's own form of intrinsic atomic orbitals, and bond orders are Wiberg–Mayer indices in similar orbitals.", "spin_orbit_coupling": "Its shift is that of self-consistent two-component PBE0, in a triple-zeta basis with spin–orbit core potentials on heavy atoms. A light degenerate radical has its first-order lowering instead, and a free F, Cl or Br atom has its hydride's shift plus that lowering (an atom's from the DFT code's built-in PBE atom)."}, "check_against_measurements": "This reaction counts as unchecked, as the check had too few cases like it. On 30 measured transition metals' bond enthalpies (nearly all to F, Cl or methyl, and none of them to Zr or Hf), ωB97M-V is off by a mean of 18 kJ/mol (4.8%), and passes the marks that were set beforehand.", "check_of_the_search": "Of 139 random reactions that were searched again, with 2.5 times the effort and other random starts, 0 of 263 species and 2 of 32 saddles came out over 4 kJ/mol lower. The largest fall in a barrier was 41 kJ/mol (13%). The reaction enthalpies moved by a mean of 0.1 kJ/mol (0.04%). That leaves out 1 whose repeat hadn't ended.", "products_less_reactants": {"enthalpy_at_298_K_kJ_per_mol": {"ωB97M-V": 329.9, "PBE0-D3(BJ)": 331.2, "r²SCAN-D4": 358.8, "ωB97M(2)": 348.6, "CCSD(T)": 340.9}, "agreement": "The 5 values agree on its sign. They span 29 kJ/mol, or 9% of ωB97M-V's.", "its_parts_kJ_per_mol": {"ωB97M-V electronic energy": 343.1, "spin–orbit shift": -1.0, "PBE0-D3(BJ) zero-point energy": -19.3, "heating to 298 K": 7.1}, "PBE0-D3(BJ)_entropy_at_298_K_J_per_mol_K": 170, "ωB97M-V_Gibbs_energy_at_1_bar_kJ_per_mol": {"298 K": 279, "500 K": 245, "700 K": 211}, "D3(BJ)_dispersion's_part_of_PBE0's_value_kJ_per_mol": 5.0}, "the_broken_bond_in_PBE0-D3(BJ)": {"ligand": "OH", "distances_Å": {"Mo–O": 1.872}, "bond_order": 0.96, "relaxed_force_constant_N_per_m": 376, "ligand's_intrinsic_charge_e": -0.33, "ligand's_Bader_charge_e": -0.49, "electronic_energy_to_part_the_unrelaxed_fragments_kJ_per_mol": 416, "their_relaxation_afterwards_kJ_per_mol": {"the rest": -71, "the ligand": 0}}, "ceilings_on_the_rate": {"method": "A rough ceiling, as no path was searched: the equilibrium constant, times the rate at which the two products would rejoin if every collision of hard spheres 5 Å across did so, and at most kT/h. A barrier to rejoining, a change of spin or the need to line up makes the real rate lower, perhaps by powers of ten. It's the forward rate alone, in the high-pressure limit, so a small molecule at a reactor's pressure can be far slower, and a surface far faster. The rates aren't checked against measurements, and an error of 10 kJ/mol changes one 8-fold at 300 °C. The methods share their entropies, whose error can be tenfold too, and isn't in the spread.", "200 °C": {"log10_of_the_rate_per_s": {"ωB97M-V": -17.6, "PBE0-D3(BJ)": -17.7, "r²SCAN-D4": -20.8, "ωB97M(2)": -19.6, "CCSD(T)": -18.8}, "spread_across_methods_in_powers_of_ten": 3.2, "in_ωB97M-V": {"set_by": "the products' parting", "ΔH_kJ_per_mol": 330, "log10_of_the_prefactor_of_exp(−ΔH/RT)_per_s": 18.9}}, "300 °C": {"log10_of_the_rate_per_s": {"ωB97M-V": -11.3, "PBE0-D3(BJ)": -11.4, "r²SCAN-D4": -13.9, "ωB97M(2)": -13.0, "CCSD(T)": -12.3}, "spread_across_methods_in_powers_of_ten": 2.6, "in_ωB97M-V": {"set_by": "the products' parting", "ΔH_kJ_per_mol": 330, "log10_of_the_prefactor_of_exp(−ΔH/RT)_per_s": 18.8}}, "400 °C": {"log10_of_the_rate_per_s": {"ωB97M-V": -6.8, "PBE0-D3(BJ)": -6.9, "r²SCAN-D4": -9.1, "ωB97M(2)": -8.3, "CCSD(T)": -7.7}, "spread_across_methods_in_powers_of_ten": 2.2, "in_ωB97M-V": {"set_by": "the products' parting", "ΔH_kJ_per_mol": 330, "log10_of_the_prefactor_of_exp(−ΔH/RT)_per_s": 18.7}}}, "species": [{"species": "MoF2(OH)3", "name": "difluorotrihydroxomolybdenum", "formula": "H3F2MoO3", "spin": "doublet", "⟨S²⟩_in_ωB97M-V": 0.753, "starts_relaxed": {"by the learned potential": 32, "by DFT, until clearly higher": 3}, "in_PBE0-D3(BJ)": {"bonds_to_the_centre": [{"ligand": "F", "count": 1, "distances_Å": {"Mo–F": 1.817}, "bond_order": 0.8, "relaxed_force_constant_N_per_m": 470, "ligand's_intrinsic_charge_e": -0.44}, {"ligand": "F", "count": 1, "distances_Å": {"Mo–F": 1.917}, "bond_order": 0.6, "relaxed_force_constant_N_per_m": 314, "ligand's_intrinsic_charge_e": -0.56}, {"ligand": "OH", "count": 1, "distances_Å": {"Mo–O": 1.859}, "bond_order": 1.0, "relaxed_force_constant_N_per_m": 412, "ligand's_intrinsic_charge_e": -0.3}, {"ligand": "OH", "count": 2, "distances_Å": {"Mo–O": 1.872}, "bond_order": 0.96, "relaxed_force_constant_N_per_m": 376, "ligand's_intrinsic_charge_e": -0.33}], "angles_degrees": {"F–Mo–F": [98], "F–Mo–O": [83, 84, 101, 119, 120, 161], "O–Mo–O": [86, 88, 121]}, "centre's_charge_e": {"intrinsic": 1.95, "Bader": 2.71}, "centre's_intrinsic_spin_population": 0.92, "dipole_moment_D": 1.27, "highest_filled_level_eV": -7.17, "orbital_gap_eV": 3.82, "zero_point_energy_kJ_per_mol": 123.5, "entropy_at_298_K_J_per_mol_K": 377, "strongest_harmonic_infrared_bands_[cm⁻¹,km/mol]": [[692, 165], [714, 196], [750, 158], [783, 162], [894, 165]], "atoms_Å": "Mo 0.000 0.000 0.000; F 0.935 0.041 1.557; F -0.824 -1.713 0.245; O -1.758 0.603 -0.038; H -2.375 -0.104 0.188; O 0.771 -0.810 -1.501; H 0.587 -1.757 -1.514; O 0.517 1.625 -0.769; H 1.183 1.600 -1.465"}}, {"species": "MoF2(OH)2", "name": "difluorodihydroxomolybdenum", "formula": "H2F2MoO2", "spin": "triplet", "⟨S²⟩_in_ωB97M-V": 2.006, "spins_tried": ["singlet", "triplet"], "electronic_energies_of_other_low_spins_over_this_one_kJ_per_mol": {"broken-symmetry singlet (a mixture of spins, with ⟨S²⟩ = 1.00 in ωB97M-V)": {"ωB97M-V": 34.6, "PBE0-D3(BJ)": 35.9, "r²SCAN-D4": 37.5, "ωB97M(2)": 35.5}}, "starts_relaxed": {"by the learned potential": 66, "by DFT, until clearly higher": 14}, "in_PBE0-D3(BJ)": {"bonds_to_the_centre": [{"ligand": "F", "count": 1, "distances_Å": {"Mo–F": 1.856}, "bond_order": 0.75, "relaxed_force_constant_N_per_m": 408, "ligand's_intrinsic_charge_e": -0.51}, {"ligand": "F", "count": 1, "distances_Å": {"Mo–F": 1.889}, "bond_order": 0.75, "relaxed_force_constant_N_per_m": 387, "ligand's_intrinsic_charge_e": -0.53}, {"ligand": "OH", "count": 2, "distances_Å": {"Mo–O": 1.87}, "bond_order": 0.98, "relaxed_force_constant_N_per_m": 410, "ligand's_intrinsic_charge_e": -0.36}], "angles_degrees": {"F–Mo–F": [112], "F–Mo–O": [93, 118], "O–Mo–O": [116]}, "centre's_charge_e": {"intrinsic": 1.76, "Bader": 2.36}, "centre's_intrinsic_spin_population": 1.81, "dipole_moment_D": 1.01, "highest_filled_level_eV": -6.71, "orbital_gap_eV": 4.62, "zero_point_energy_kJ_per_mol": 81.7, "entropy_at_298_K_J_per_mol_K": 363, "strongest_harmonic_infrared_bands_[cm⁻¹,km/mol]": [[487, 165], [675, 135], [724, 341], [796, 112], [3808, 179]], "atoms_Å": "Mo 0.000 0.000 0.000; F 1.424 -1.177 -0.180; F -0.618 0.639 -1.667; O 0.367 1.722 0.630; H 0.293 2.436 -0.014; O -1.669 -0.713 0.450; H -2.336 -0.710 -0.246"}}, {"species": "OH", "name": "hydroxyl radical", "formula": "HO", "smiles": "[OH]", "spin": "doublet", "⟨S²⟩_in_ωB97M-V": 0.753}], "run_times": ["search over shapes, conformers and spins, with the learned potential OrbMol-v2, 3 runs (2 to 9 atoms): 14 to 79 s each on 4 vCPUs (AMD EPYC, Intel Xeon).", "PBE0-D3(BJ) relaxations and vibrations, in the DFT code, 3 runs (2 to 9 atoms): 5 to 1,980 s each on 4 vCPUs (AMD EPYC).", "single points in four functionals, with PBE0's charges and bond orders, in the DFT code, 4 runs (2 to 9 atoms): 8 to 154 s each on 4 vCPUs (AMD EPYC).", "PBE0 single points without and with spin–orbit coupling, in the DFT code, 3 runs (2 to 9 atoms): 4 to 42 s each on 4 vCPUs (AMD EPYC).", "CCSD(T) in a triple-zeta basis, and MP2 in a quadruple-zeta one, in the DFT code (9 atoms): 387 s on 16 vCPUs (AMD EPYC).", "CCSD(T) in a triple-zeta basis, and MP2 in a quadruple-zeta one, in the DFT code (7 atoms): 259 s on 8 vCPUs (AMD EPYC).", "CCSD(T) in a triple-zeta basis, and MP2 in a quadruple-zeta one, in the DFT code (2 atoms): 3 s on 4 vCPUs (AMD EPYC).", "PBE0-D3(BJ) single points of the two unrelaxed fragments, in the DFT code (7 atoms): 9 s on 4 vCPUs (AMD EPYC)."]}